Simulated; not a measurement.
{"fragment": "Si", "formula": "Si", "covered_by": "Si*, 22 in the cell, or 20.6 a nm²", "face": "Rh(211)", "about": "Part of a network of reactions for the thermal atomic layer deposition of Rh on itself. The slab was cut from the crystal at rev-vdW-DF2's lattice (a = 3.811 Å), and is 8.4 Å thick, with its lowest 50% of atoms held. It has (111) terraces three atoms wide, between (100) steps. In rev-vdW-DF2's tests of this slab with Cl, CO and an adatom, a finer k-mesh than the energies' moved an energy of adsorption by up to 0.02 eV (1.3%), a wider cell (where the site was the same) by 0.006 eV (0.4%), and more held layers by 0.03 eV (1.7%), where the percentages are of those energies' mean size. The clean slab has no moment in rev-vdW-DF2, but r²SCAN+rVV10 has a magnetic state that is 2 meV an atom lower, which isn't used.", "method": "Plane-wave PAW DFT in our DFT code. rev-vdW-DF2 made the structures and vibrations, from starts that learned potentials proposed, and r²SCAN+rVV10, optB88-vdW and RPBE are single points on those structures. optB88-vdW is close kin to rev-vdW-DF2, so their agreement shows little. RPBE has no dispersion, so it binds large fragments too weakly, to the slab and to each other. A star marks what is adsorbed. Energies are electronic, with no zero-point energy unless they say so. PET-MAD ran with D3 dispersion. The slab is Rh72, with its lowest 36 atoms held, in a cell of 1.07 nm² by 25 Å, with a dipole correction. Its k-mesh is 2×2 shifted for structures and 3×3 for energies, which are extrapolated from a Gaussian smearing of 0.2 eV. Each energy had a search for lower electronic states. rev-vdW-DF2's also tested for a magnet, and the other methods have spin only where it found one. In a bond or a structure the slab's atoms are marked (s) and the layer's (l), and z is from the slab's highest atom under the layer alone. Atoms count as bonded within 1.22 times the sum of their covalent radii plus 0.1 Å, and hollows of different stacking aren't told apart. Wavenumbers are with the slab held still, so by the reduced mass the stretch of a bond to one of its atoms is too low, by up to about half where that atom is much the lighter. The layer is held still too, so the stretch of a heavy atom's bond to one of its light atoms can be several times too low. The layer serves as the surface. Its atoms stay near their places in the lowest arrangement found in which all touch the slab, and none of the slab's moves by over about 1.8 Å. Each energy is taken against that layer alone. Whatever the equation names is added to the whole layer. Whether such a layer would form, or last at a process's temperature, isn't tested here.", "the_layer_alone_in_rev-vdW-DF2": {"copies_by_their_bonds": {"Si to 1 Rh": 6, "Si to 5 Rh": 5, "Si to 2 Rh": 5, "Si to 3 Rh": 3, "Si to 4 Rh": 2, "Si to 6 Rh": 1}, "contacts_of_bonding_length_between_copies": {"Si–Si": 38}, "copies_under_a_slab_atom": 1, "it_rebuilds_the_face": "It moves atoms of the slab by up to about 1.6 Å."}, "known_errors": ["Against 9 binding energies of H, O and small molecules on Ru, Rh and Ir, derived from measurements, the mean absolute error was 0.33 eV (29% of the mean size) in rev-vdW-DF2, 0.49 (43%) in r²SCAN+rVV10, 0.33 (29%) in optB88-vdW and 0.29 (25%) in RPBE. In rev-vdW-DF2, all of them were too strong. RPBE's error is mostly that of NH₃ and two alkanes, which it binds too weakly or not at all. In rev-vdW-DF2, 7 differences between them of over 0.2 eV (0.61 on average) were 25% off, and 100% had the right sign. So rev-vdW-DF2 missed our pass mark (0.2 eV and 25%, with differences under 50% off and 85% right in sign). Trends between faces are barely tested. No measured case had a halogen, a precursor or a large ligand, or was on Mo or a compound.", "No measured case had B, Si, P, a bare cluster or a C–C scission, and the error in an energy of formation grows with each atom.", "That check is of clean faces. Among spectators only two values were checked, water's binding among O on Ru and CO's barrier to burning among O on Rh (with 0.44 of a layer, against the measured 0.5), and the mean absolute error was 0.18 eV (20% of the mean size) in rev-vdW-DF2, 0.33 (37%) in r²SCAN+rVV10, 0.18 (21%) in optB88-vdW and 0.27 (30%) in RPBE. These are too few for a pass.", "A lower arrangement may exist. A fragment that is no step's reactant has seldom had such a start.", "Of 161 random states and tops on covered faces, a search twice as long from another seed found one lower by over 0.1 eV for 29 (18%), by 1.12 eV at most, and only a higher one for 25. It found one for 1 of the 2 that had none.", "In 14 random cases with no spin in the narrower cells, VASP's r²SCAN+rVV10 gave the saddles' heights over their two ends within 0.008 eV of this program's on average (1.0% of their mean size), and 0.04 eV at worst."], "search": "The learned potential PET-MAD relaxed 32 starts. Another learned potential relaxed the lowest again, with more starts. DFT relaxed 5 of the proposed structures.", "reaction": "SiH4(g) → Si* + 2 H2(g)", "its_energy_eV": {"covered": {"rev-vdW-DF2": 0.03, "r²SCAN+rVV10": 0.11, "optB88-vdW": 0.14, "RPBE": 0.27, "range": "0.24 eV, 175% of their mean size (0.11 eV without RPBE)", "signs": "too near zero to tell"}, "clean": {"rev-vdW-DF2": -2.47, "r²SCAN+rVV10": -2.62, "optB88-vdW": -2.29, "RPBE": -2.06}}, "rise_from_the_clean_face_eV": {"rev-vdW-DF2": 2.5, "r²SCAN+rVV10": 2.73, "optB88-vdW": 2.43, "RPBE": 2.33, "range": "0.40 eV, 16% of their mean size (0.30 eV without RPBE)", "signs": "agree"}, "in_rev-vdW-DF2": {"bonded": "Si to 4 Si", "bonded_on_the_clean_face": "Si to 5 Rh", "bonds_to_the_slab_Å": {"Si1–Si(l)": [2.35, 2.49, 2.54, 2.61]}, "bader_charge_e": 0.1, "work_function_eV": {"the_layer_alone": 4.56, "with_it": 4.5}, "wavenumbers_cm-1": "179 222 281", "structure_Å": "Si1 0.00 0.00 2.16; Si(l) 0.16 0.30 -0.16; Si(l) -0.01 -2.49 1.37; Si(l) 1.28 2.03 1.33; Si(l) -2.37 0.21 1.44"}, "doubts": ["Some of these results are doubtful; see the notes after them."], "notes_on_the_results": {"doubts": ["Si* moves distant atoms of the slab or the layer by up to 1.49 Å, so its energy may include a change of the face itself.", "In rev-vdW-DF2 1 of 5 starts of Si* didn't stay as they were. The lowest of those moved an atom of the surface by 2.3 Å, 1.33 eV below the given state, which may be short-lived."]}, "run_times": ["a search for a fragment's layers with the learned potential PET-MAD (97 atoms): 4,339 s on 16 vCPUs (AMD EPYC).", "anneals by molecular dynamics, and relaxations with a learned potential, and not DFT (94 atoms): 29 s on one shared H100.", "relaxations with a learned potential, and not DFT, 2 runs (94 to 95 atoms): 2 to 11 s each on one shared H100.", "rev-vdW-DF2 relaxation of a slab in our DFT code, 10 runs (94 to 95 atoms): 102 to 414 s each on 16 vCPUs (AMD EPYC, Intel Xeon).", "rev-vdW-DF2 single point on a slab in our DFT code, with a search for lower electronic states, 5 runs (94 to 95 atoms): 41 to 757 s each on 16 vCPUs (AMD EPYC, Intel Xeon).", "a search for a fragment's poses with the learned potential PET-MAD (95 atoms): 160 s on 16 vCPUs (AMD EPYC).", "r²SCAN+rVV10 single point on a slab in our DFT code, with a search for lower electronic states, 3 runs (94 to 95 atoms): 312 to 397 s each on 16 vCPUs (AMD EPYC, Intel Xeon).", "optB88-vdW single point on a slab in our DFT code, with a search for lower electronic states, 3 runs (94 to 95 atoms): 54 to 101 s each on 16 vCPUs (AMD EPYC).", "RPBE single point on a slab in our DFT code, with a search for lower electronic states, 3 runs (94 to 95 atoms): 61 to 75 s each on 16 vCPUs (AMD EPYC, Intel Xeon).", "rev-vdW-DF2 force constants of an adsorbate by finite differences in our DFT code (95 atoms): 238 s on 16 vCPUs (Intel Xeon)."]}